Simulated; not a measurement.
{"formula": "Sc2PdGa2", "space_group": "P4/mbm", "property": "relaxed structure and formation energy", "method": {"name": "r²SCAN", "program": "dft", "known_error": "On alloys and other crystals with few anions or none in our tests, it missed measured formation enthalpies by 0.05 eV per atom and volumes by 1.5% on average. Its competing phases and elements may have used any of our builds. Put on one zero, their energies agreed within 0.13 meV per atom in nine of ten, but about one magnetic run in fifty ended in another state."}, "notes": ["A learned potential took the relaxation's first steps, and DFT finished it. No distortion of lower symmetry was looked for, except any that an order of spins or orbitals brings, so the crystal may be unstable against one.", "The hull is built from a list of measured and predicted phases of these elements, in the same method. Most of those were relaxed by a learned potential and then loosely by DFT, which in a few left the potential's cell as it was.", "In our tests the cohesive energies of 22 transition metals missed by 0.4 eV per atom on average, and a compound carries its elements' errors in proportion.", "The states at the Fermi level are averaged over about 0.1 eV.", "The formation energy is relative to hcp Sc (ferromagnetic in r²SCAN, unlike the real metal; the moments lower that metal by about 40 meV per Sc atom), fcc Pd (ferromagnetic in r²SCAN, unlike the real metal; the moments lower that metal by about 10 meV per Pd atom) and α-Ga.", "Our list of phases has no other structure of this formula, so none was compared."], "structure": {"cell": {"a": 6.675, "c": 4.049}, "sites": [["Sc", "4g", 0.1692, 0.6692, 0], ["Pd", "2b", 0, 0, 0.5], ["Ga", "4h", 0.3661, 0.8661, 0.5]], "relaxed_in": "r²SCAN", "before_relaxation": {"source": "a calculated one from the Open Quantum Materials Database", "space_group": "P4/mbm", "cell": {"a": 6.724, "c": 4.053}, "sites": [["Sc", "4g", 0.1691, 0.6691, 0], ["Pd", "2b", 0, 0, 0.5], ["Ga", "4h", 0.3657, 0.8657, 0.5]]}}, "values": {"formation_energy_eV_per_atom": -0.796, "energy_above_hull_meV_per_atom": 12, "cohesive_energy_eV_per_atom": 4.36, "band_gap_eV": 0.0, "states_at_fermi_level_per_eV_per_atom": 0.58, "unenhanced_sommerfeld_coefficient_mJ_per_K2_per_mol_of_atoms": 1.37, "density_g_per_cm3": 6.18, "volume_Å3_per_atom": 18.04, "magnetic_order": "none", "dimensions_of_bonding": 3, "is_polar": false, "nearest_neighbours_Å": {"Ga–Ga": 2.53, "Pd–Ga": 2.6, "Sc–Ga": 2.75}, "neighbours": {"Sc": "6 Ga (2 at 2.75 and 4 at 2.87 Å), 5 Sc (1 at 3.19 and 4 at 3.51 Å) and 4 Pd at 3.20 Å", "Pd": "4 Ga at 2.60 Å and 8 Sc at 3.20 Å [cuboctahedron]", "Ga": "1 Ga at 2.53 Å, 2 Pd at 2.60 Å and 6 Sc (2 at 2.75 and 4 at 2.87 Å)"}, "lowest_mixture_of_other_formulas": [{"formula": "ScPdGa", "space_group": "Pnma", "share_of_atoms": 0.6, "formation_energy_eV_per_atom": -0.892, "structure_is_from": "the Materials Project"}, {"formula": "ScGa", "space_group": "Cmcm", "share_of_atoms": 0.4, "formation_energy_eV_per_atom": -0.683, "structure_is_from": "the Materials Project"}], "energy_above_that_mixture_meV_per_atom": 12}, "notes_on_the_results": {"notes": ["The relaxed crystal is itself among the listed phases, one from OQMD.", "No lower state came from starting with parallel or opposed spins."]}, "run_times": {"relaxation_and_ground_state": ["The learned potential PET-MAD, first guess at the structure, which DFT may not use (10 atoms): 19 s on 4 vCPUs (Intel Xeon).", "r²SCAN single point, 9 runs (10 atoms): from 8 s (180 k-points, light settings) to 28 s (180 k-points, spin-polarised, light settings) on 4 vCPUs (AMD EPYC), summing to 2.3 min.", "r²SCAN single point, 3 runs (20 atoms, 96 k-points, spin-polarised, light settings): 11 to 17 s each on 16 vCPUs (AMD EPYC), summing to 39 s.", "r²SCAN relaxation (10 atoms, 192 k-points, 5 steps): 18 s on 4 vCPUs (AMD EPYC).", "r²SCAN relaxation (10 atoms, 504 k-points, 4 steps): 10 s on 16 vCPUs (AMD EPYC).", "r²SCAN single point with band energies (10 atoms, 250 k-points, bands at 138 k-points): 11 s on 16 vCPUs (AMD EPYC).", "Together these used 28 vCPU-minutes."]}}